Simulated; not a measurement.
{"material": "amorphous Al₀.₉Ba₀.₁O₁.₄₅ on monolayer MoSe₂", "family": "amorphous insulators on monolayer channels", "design": {"channel": "MoSe2", "host": "Al", "guest": "Ba", "share": 0.1, "nitrogen": 0}, "what": "one periodic stack of amorphous Al₀.₉Ba₀.₁O₁.₄₅ and monolayer MoSe₂, with two interfaces", "formula": "Al52Ba6Mo12H8O88Se24", "method": "A stack is periodic, with one perfect trigonal prismatic sheet of 12 formula units between the two faces of a film of the insulator. The film was melted and quenched alone by the learned potential PET-MAD, with every mass set to 25 u, and four hydrogens on each face, which extra anions balance (two H₂O in an oxide). Restraints kept it within 21 Å, the anions apart, and each hydrogen on an anion near its face. That potential, with D3's dispersion, laid the sheet on the film and set the stack's height. Then r²SCAN+rVV10 relaxed its atoms for up to about eight steps at Γ, and r²SCAN at one other k-point lined up the sheet and the film's middle by the potentials at their atoms. The insulator's edges are medians over 6 cells of the glass alone, which PET-MAD quenched and r²SCAN relaxed. They are from PBE0 with 1/ε∞ of exact exchange, in one snapshot of PET-MAD's zero-point and 300 K vibrations. The sheet is cut from the 2H crystal, as r²SCAN+rVV10 relaxes that. Its edges are the free sheet's in HSE06, each moved as spin–orbit coupling moves r²SCAN's. The code is our DFT code, but for the crystal, the spin–orbit shifts and the glass's ε∞, which are VASP's.", "check_against_measurements": {"summary": "This method failed its check, against 20 barriers for holes by photoemission on MoS₂ and WS₂ of one or more layers. A change of insulator was 1.31 eV off (root mean square), where 0.5 was allowed and predicting no change gives 1.28. The values were 1.0 eV off, and the worst, one each of TiO₂ and ZnO, 2.5 eV. Three changes of channel on silica were 0.95 eV off, against 0.57. Six conduction edges by internal photoemission were from 0.4 eV too low to 1.4 eV too high. These figures are from before hydrogen was tethered to the anions in the melt. The channel's gap, which the barrier for electrons subtracts, is unchecked, as are the density, the permittivity and the bonds.", "properties": {}}, "caveats": ["The barriers rest on the dipoles of the film's faces, which the potential and the assumed amount of hydrogen set, and the standard errors leave that out. The potential feels no long-range field, and nothing keeps a film unpolarised. So a stack's barriers are for the film's middle, between faces whose own can differ by 2 eV. An insulator that is grown on a sheet may meet it quite differently, and its screening of the sheet's gap isn't included.", "A stack has a gap if r²SCAN gives it over 0.3 eV at its one k-point. The others are averaged in, and the mean is unsound if they are the majority.", "By our own rule, a cell is partly crystallised if its cations' strongest Bragg peak is over half a perfect crystal's. Glassy ones have 0.15 to 0.4 of it, and some lie between.", "The hybrid's gaps of these glasses can miss those of real films by about 2 eV either way. Silica's is 9.9 eV against a measured 8.9 (Afanas'ev and Stesmans, 2000).", "The quick quench leaves defects in some films, such as molecules of water, or silicon with under four anions."], "this_stack": {"electron_barrier_ev": 3.035, "hole_barrier_ev": 2.346, "r2scan_gap_at_one_k_point_ev": 1.823}, "mean_of_all_stacks": {"electron_barrier_ev": 2.26, "hole_barrier_ev": 3.121, "percent_with_a_gap": 100.0}, "partly_crystallised": false, "strongest_bragg_peak_of_the_cations": 0.192, "closest_pair_across_without_hydrogen": {"atoms": "Se–O", "angstrom": 2.88}, "hydrogens_on_no_anion": 0, "oxygens_with_two_or_more_hydrogens": 1, "quench_ps": 13.8, "structure_from_learned_potential": {"lattice_angstrom": [[11.46, 0.0, 0.0], [-5.73, 9.924, 0.0], [0.0, 0.0, 27.356]], "sites_fractional": [["Mo", 0.1759, 0.6565, 0.0507], ["Se", 0.8423, 0.3231, 0.9907], ["Se", 0.842, 0.3227, 0.1111], ["Mo", 0.3424, 0.9917, 0.0513], ["Se", 0.0091, 0.6571, 0.9903], ["Se", 0.0106, 0.6584, 0.1102], ["Mo", 0.176, 0.1568, 0.0515], ["Se", 0.8413, 0.823, 0.9911], ["Se", 0.8445, 0.8253, 0.1124], ["Mo", 0.3433, 0.49, 0.0521], ["Se", 0.0092, 0.1562, 0.991], ["Se", 0.0093, 0.1575, 0.1118], ["Mo", 0.5103, 0.8231, 0.0518], ["Se", 0.1775, 0.4901, 0.9906], ["Se", 0.1755, 0.4905, 0.1116], ["Mo", 0.5095, 0.3233, 0.052], ["Se", 0.1765, 0.9915, 0.9905], ["Se", 0.1754, 0.9904, 0.1118], ["Mo", 0.6775, 0.6573, 0.0528], ["Se", 0.3437, 0.324, 0.9914], ["Se", 0.3423, 0.3229, 0.1123], ["Mo", 0.8425, 0.99, 0.0516], ["Se", 0.5113, 0.6555, 0.9926], ["Se", 0.5095, 0.6571, 0.1129], ["Mo", 0.675, 0.1558, 0.0512], ["Se", 0.3431, 0.8243, 0.9913], ["Se", 0.3421, 0.8242, 0.111], ["Mo", 0.8428, 0.4905, 0.0512], ["Se", 0.5094, 0.1578, 0.991], ["Se", 0.5089, 0.1561, 0.112], ["Mo", 0.0095, 0.825, 0.0509], ["Se", 0.6756, 0.491, 0.9918], ["Se", 0.6773, 0.4897, 0.1126], ["Mo", 0.0096, 0.3234, 0.0511], ["Se", 0.6754, 0.9888, 0.991], ["Se", 0.6759, 0.9904, 0.1121], ["O", 0.0031, 0.3842, 0.2897], ["Ba", 0.6675, 0.4567, 0.5662], ["Al", 0.8872, 0.8391, 0.5658], ["Al", 0.2097, 0.3046, 0.6175], ["O", 0.3235, 0.3244, 0.4952], ["O", 0.7903, 0.6452, 0.3475], ["O", 0.0411, 0.4111, 0.6818], ["O", 0.4859, 0.127, 0.4147], ["Al", 0.1439, 0.7989, 0.329], ["O", 0.4957, 0.1824, 0.626], ["Al", 0.2829, 0.3595, 0.7928], ["Al", 0.6579, 0.2813, 0.7822], ["O", 0.0604, 0.2438, 0.5864], ["O", 0.0542, 0.9927, 0.7476], ["Al", 0.9035, 0.462, 0.3097], ["O", 0.0245, 0.4592, 0.5802], ["O", 0.562, 0.5619, 0.2826], ["Al", 0.373, 0.4849, 0.5087], ["O", 0.7843, 0.2572, 0.4355], ["O", 0.5514, 0.8195, 0.4968], ["O", 0.5049, 0.5745, 0.5487], ["O", 0.9989, 0.5101, 0.2076], ["Al", 0.8869, 0.3597, 0.8095], ["Al", 0.3631, 0.7652, 0.2765], ["Ba", 0.7947, 0.0536, 0.6179], ["Al", 0.9507, 0.4513, 0.6382], ["O", 0.0315, 0.615, 0.6619], ["Al", 0.8868, 0.6938, 0.2855], ["Al", 0.4111, 0.0745, 0.4734], ["O", 0.3071, 0.1073, 0.7289], ["O", 0.2421, 0.5912, 0.7411], ["O", 0.3409, 0.2684, 0.3982], ["Al", 0.2042, 0.5625, 0.5797], ["O", 0.2605, 0.9764, 0.5695], ["O", 0.4955, 0.7047, 0.7959], ["Al", 0.1146, 0.5564, 0.2569], ["Al", 0.157, 0.0793, 0.697], ["Al", 0.0307, 0.2451, 0.3107], ["Al", 0.0881, 0.5778, 0.7173], ["O", 0.0914, 0.8029, 0.4921], ["O", 0.3755, 0.9109, 0.4902], ["Al", 0.3914, 0.1497, 0.5751], ["O", 0.4965, 0.2003, 0.8074], ["O", 0.4015, 0.5287, 0.3659], ["O", 0.2046, 0.9168, 0.8174], ["O", 0.8018, 0.7994, 0.2712], ["Al", 0.1566, 0.4982, 0.7987], ["O", 0.2485, 0.0545, 0.4661], ["O", 0.2406, 0.6763, 0.8281], ["Al", 0.7312, 0.8532, 0.4731], ["Ba", 0.5719, 0.9977, 0.3585], ["O", 0.2902, 0.4817, 0.8337], ["O", 0.0751, 0.109, 0.4433], ["O", 0.0361, 0.632, 0.2965], ["O", 0.6401, 0.4116, 0.4261], ["O", 0.9914, 0.1037, 0.2785], ["O", 0.3707, 0.5777, 0.4566], ["Al", 0.5038, 0.2813, 0.3981], ["O", 0.9445, 0.9479, 0.617], ["Al", 0.1823, 0.5, 0.4607], ["O", 0.2536, 0.5968, 0.2981], ["O", 0.868, 0.4065, 0.3682], ["O", 0.6975, 0.6652, 0.7481], ["O", 0.6366, 0.7672, 0.3536], ["O", 0.554, 0.521, 0.6533], ["O", 0.9511, 0.1999, 0.3714], ["O", 0.8386, 0.1984, 0.5392], ["Al", 0.1255, 0.0191, 0.5927], ["Al", 0.9428, 0.9444, 0.2984], ["Al", 0.0648, 0.9434, 0.4738], ["O", 0.2791, 0.2098, 0.8069], ["O", 0.2921, 0.4936, 0.6175], ["O", 0.7757, 0.365, 0.64], ["O", 0.6841, 0.9208, 0.7511], ["Al", 0.6725, 0.786, 0.7816], ["O", 0.5151, 0.3477, 0.3362], ["Al", 0.6507, 0.5018, 0.3146], ["O", 0.9191, 0.685, 0.2179], ["Ba", 0.9136, 0.6876, 0.809], ["O", 0.1663, 0.2361, 0.6789], ["O", 0.7713, 0.8049, 0.8339], ["O", 0.387, 0.8594, 0.7493], ["Al", 0.5757, 0.7507, 0.5502], ["O", 0.1074, 0.7691, 0.3896], ["Al", 0.3694, 0.3684, 0.3455], ["Al", 0.3945, 0.7751, 0.4657], ["O", 0.8938, 0.9364, 0.3601], ["O", 0.2091, 0.3379, 0.3227], ["Al", 0.506, 0.6746, 0.4013], ["O", 0.0333, 0.9657, 0.5353], ["O", 0.0161, 0.391, 0.8508], ["O", 0.6381, 0.1008, 0.6885], ["O", 0.1561, 0.9734, 0.6523], ["O", 0.2085, 0.6645, 0.4674], ["O", 0.2538, 0.6982, 0.2233], ["O", 0.0167, 0.3274, 0.4708], ["O", 0.2682, 0.1982, 0.5928], ["Al", 0.7811, 0.7675, 0.3868], ["O", 0.4699, 0.7413, 0.8963], ["Al", 0.3826, 0.6589, 0.8452], ["Al", 0.6279, 0.2412, 0.6683], ["O", 0.1028, 0.7289, 0.7465], ["O", 0.752, 0.8417, 0.5369], ["Al", 0.7903, 0.4173, 0.4251], ["Al", 0.2321, 0.8376, 0.5316], ["Al", 0.4129, 0.7223, 0.7431], ["Al", 0.0747, 0.6898, 0.4453], ["Al", 0.0536, 0.281, 0.7104], ["Al", 0.7399, 0.0834, 0.7337], ["O", 0.1306, 0.3351, 0.7685], ["O", 0.1324, 0.4678, 0.3961], ["Al", 0.548, 0.5551, 0.7161], ["Al", 0.0153, 0.3235, 0.5429], ["O", 0.4464, 0.791, 0.4046], ["O", 0.5902, 0.3, 0.7267], ["O", 0.7612, 0.2064, 0.7812], ["O", 0.932, 0.534, 0.4544], ["Al", 0.2423, 0.4987, 0.3473], ["Al", 0.9566, 0.3391, 0.4044], ["O", 0.6508, 0.7061, 0.436], ["Al", 0.6253, 0.735, 0.2898], ["O", 0.3124, 0.8626, 0.3093], ["Al", 0.9342, 0.0526, 0.4075], ["O", 0.4301, 0.4129, 0.7532], ["O", 0.4743, 0.657, 0.6987], ["Al", 0.4272, 0.2548, 0.7564], ["O", 0.2102, 0.4733, 0.5262], ["Al", 0.829, 0.1771, 0.4782], ["O", 0.5401, 0.7723, 0.6092], ["O", 0.795, 0.0247, 0.4486], ["Al", 0.4686, 0.6089, 0.635], ["O", 0.5302, 0.8128, 0.2733], ["Ba", 0.3488, 0.917, 0.6597], ["Al", 0.2424, 0.8044, 0.7867], ["Al", 0.1947, 0.0399, 0.7849], ["O", 0.7707, 0.4151, 0.8184], ["O", 0.8482, 0.6822, 0.5844], ["O", 0.8955, 0.1438, 0.7061], ["Al", 0.2477, 0.2037, 0.4523], ["O", 0.779, 0.489, 0.2831], ["Ba", 0.9139, 0.7524, 0.6758], ["O", 0.4851, 0.191, 0.5215], ["O", 0.0024, 0.4806, 0.7715], ["O", 0.8913, 0.8609, 0.4456], ["O", 0.037, 0.8558, 0.3007], ["O", 0.2557, 0.7302, 0.5721], ["H", 0.937, 0.6095, 0.2092], ["H", 0.8549, 0.686, 0.1953], ["H", 0.9382, 0.4171, 0.2], ["H", 0.2485, 0.7377, 0.193], ["H", 0.461, 0.1901, 0.8397], ["H", 0.762, 0.8522, 0.8612], ["H", 0.0287, 0.3431, 0.8771], ["H", 0.43, 0.776, 0.9186]]}, "structure_after_r2scan": {"lattice_angstrom": [[11.46, 0.0, 0.0], [-5.73, 9.924, 0.0], [0.0, 0.0, 27.356]], "sites_fractional": [["Mo", 0.2356, 0.6923, 0.0479], ["Se", 0.9024, 0.3596, 0.9869], ["Se", 0.9013, 0.3576, 0.1076], ["Mo", 0.4024, 0.028, 0.0483], ["Se", 0.0695, 0.6932, 0.9869], ["Se", 0.07, 0.6942, 0.1082], ["Mo", 0.236, 0.1933, 0.0478], ["Se", 0.9021, 0.8593, 0.9874], ["Se", 0.9042, 0.8616, 0.1088], ["Mo", 0.4031, 0.5271, 0.0482], ["Se", 0.0694, 0.1934, 0.9869], ["Se", 0.0694, 0.1935, 0.1086], ["Mo", 0.5704, 0.8592, 0.0483], ["Se", 0.2366, 0.5265, 0.987], ["Se", 0.2355, 0.526, 0.1089], ["Mo", 0.5695, 0.36, 0.0481], ["Se", 0.2364, 0.0273, 0.9869], ["Se", 0.2356, 0.0271, 0.1089], ["Mo", 0.7367, 0.693, 0.0489], ["Se", 0.4031, 0.3607, 0.9872], ["Se", 0.4025, 0.3597, 0.1087], ["Mo", 0.9026, 0.027, 0.0478], ["Se", 0.5718, 0.6928, 0.9881], ["Se", 0.5695, 0.6929, 0.1096], ["Mo", 0.7348, 0.1917, 0.0474], ["Se", 0.403, 0.8615, 0.9886], ["Se", 0.4027, 0.8601, 0.1087], ["Mo", 0.9029, 0.5266, 0.0479], ["Se", 0.5684, 0.1934, 0.987], ["Se", 0.5698, 0.1935, 0.1088], ["Mo", 0.0703, 0.8607, 0.0477], ["Se", 0.7362, 0.5272, 0.9875], ["Se", 0.7365, 0.5255, 0.1091], ["Mo", 0.0698, 0.3599, 0.0477], ["Se", 0.7352, 0.0249, 0.9868], ["Se", 0.7364, 0.0268, 0.1087], ["O", 0.9923, 0.3885, 0.289], ["Ba", 0.6438, 0.4445, 0.5721], ["Al", 0.8714, 0.8285, 0.5671], ["Al", 0.1953, 0.2929, 0.6183], ["O", 0.3093, 0.3134, 0.4963], ["O", 0.7803, 0.6447, 0.3478], ["O", 0.0219, 0.3949, 0.6827], ["O", 0.4729, 0.1266, 0.4162], ["Al", 0.1354, 0.8022, 0.3297], ["O", 0.4796, 0.1686, 0.6283], ["Al", 0.264, 0.3406, 0.7934], ["Al", 0.6401, 0.2608, 0.7848], ["O", 0.048, 0.2348, 0.5861], ["O", 0.0379, 0.9782, 0.7475], ["Al", 0.8895, 0.4625, 0.3091], ["O", 0.0118, 0.45, 0.5808], ["O", 0.5562, 0.5672, 0.2806], ["Al", 0.3613, 0.4755, 0.5083], ["O", 0.7692, 0.2531, 0.4368], ["O", 0.5367, 0.8116, 0.4982], ["O", 0.4917, 0.5659, 0.5486], ["O", 0.9941, 0.518, 0.2064], ["Al", 0.8691, 0.3386, 0.8117], ["Al", 0.3546, 0.7692, 0.2768], ["Ba", 0.7833, 0.048, 0.6177], ["Al", 0.935, 0.4384, 0.6388], ["O", 0.0132, 0.6008, 0.6636], ["Al", 0.8784, 0.6969, 0.2864], ["Al", 0.3969, 0.0698, 0.4747], ["O", 0.2906, 0.0906, 0.7298], ["O", 0.2222, 0.5741, 0.7423], ["O", 0.3246, 0.2632, 0.3991], ["Al", 0.1917, 0.5525, 0.5804], ["O", 0.2455, 0.9646, 0.5701], ["O", 0.4766, 0.6883, 0.7978], ["Al", 0.1047, 0.5611, 0.2573], ["Al", 0.142, 0.0657, 0.6973], ["Al", 0.018, 0.2496, 0.3117], ["Al", 0.0673, 0.5604, 0.719], ["O", 0.0763, 0.7882, 0.4922], ["O", 0.363, 0.9066, 0.4909], ["Al", 0.3764, 0.1371, 0.5771], ["O", 0.4781, 0.1823, 0.8091], ["O", 0.3918, 0.5284, 0.3647], ["O", 0.1877, 0.9009, 0.8188], ["O", 0.7943, 0.8032, 0.2723], ["Al", 0.1375, 0.4794, 0.7996], ["O", 0.2321, 0.0444, 0.4662], ["O", 0.2219, 0.6576, 0.8293], ["Al", 0.7226, 0.8471, 0.474], ["Ba", 0.5632, 0.997, 0.3605], ["O", 0.2718, 0.4618, 0.8347], ["O", 0.0583, 0.0996, 0.4438], ["O", 0.0244, 0.6339, 0.2977], ["O", 0.6272, 0.4118, 0.4273], ["O", 0.9762, 0.1055, 0.2805], ["O", 0.3591, 0.5657, 0.4556], ["Al", 0.4899, 0.2806, 0.3994], ["O", 0.9307, 0.9386, 0.6179], ["Al", 0.1742, 0.4949, 0.4607], ["O", 0.2447, 0.5995, 0.2975], ["O", 0.8399, 0.3911, 0.3651], ["O", 0.6776, 0.6455, 0.75], ["O", 0.627, 0.7666, 0.3545], ["O", 0.5358, 0.5066, 0.6542], ["O", 0.941, 0.2072, 0.3726], ["O", 0.8273, 0.1929, 0.5391], ["Al", 0.1104, 0.0064, 0.5935], ["Al", 0.933, 0.9472, 0.3002], ["Al", 0.0486, 0.9299, 0.4742], ["O", 0.2603, 0.1914, 0.8078], ["O", 0.2777, 0.4824, 0.6184], ["O", 0.7596, 0.3489, 0.6414], ["O", 0.6676, 0.9035, 0.7533], ["Al", 0.6538, 0.7675, 0.7833], ["O", 0.503, 0.3515, 0.3375], ["Al", 0.6391, 0.5036, 0.3137], ["O", 0.9179, 0.6958, 0.2184], ["Ba", 0.8906, 0.6612, 0.8122], ["O", 0.1501, 0.2222, 0.6793], ["O", 0.7528, 0.7842, 0.8355], ["O", 0.3663, 0.8413, 0.7507], ["Al", 0.5615, 0.7417, 0.5513], ["O", 0.1015, 0.7709, 0.3903], ["Al", 0.3536, 0.3649, 0.3471], ["Al", 0.3847, 0.7738, 0.4665], ["O", 0.8834, 0.9374, 0.3621], ["O", 0.1966, 0.339, 0.3229], ["Al", 0.4946, 0.671, 0.4019], ["O", 0.0185, 0.9519, 0.536], ["O", 0.0007, 0.3704, 0.852], ["O", 0.6217, 0.0837, 0.6897], ["O", 0.1405, 0.959, 0.6529], ["O", 0.2014, 0.66, 0.4681], ["O", 0.2439, 0.7061, 0.2238], ["O", 0.0057, 0.3225, 0.4708], ["O", 0.2538, 0.1861, 0.5943], ["Al", 0.7712, 0.7661, 0.3882], ["O", 0.4403, 0.7093, 0.9008], ["Al", 0.3619, 0.6372, 0.8467], ["Al", 0.6124, 0.2249, 0.6703], ["O", 0.0796, 0.7091, 0.7494], ["O", 0.738, 0.8346, 0.5381], ["Al", 0.7724, 0.4092, 0.4235], ["Al", 0.2182, 0.8266, 0.532], ["Al", 0.3931, 0.7051, 0.7449], ["Al", 0.0684, 0.6828, 0.4439], ["Al", 0.0358, 0.2649, 0.7108], ["Al", 0.7234, 0.0649, 0.7347], ["O", 0.1128, 0.3182, 0.7689], ["O", 0.1235, 0.4701, 0.3958], ["Al", 0.5292, 0.5374, 0.7174], ["Al", 0.0042, 0.3158, 0.5428], ["O", 0.4347, 0.7868, 0.4054], ["O", 0.575, 0.2834, 0.7289], ["O", 0.7437, 0.1863, 0.7829], ["O", 0.9343, 0.5154, 0.4449], ["Al", 0.2332, 0.5016, 0.3469], ["Al", 0.9458, 0.3504, 0.4069], ["O", 0.638, 0.7018, 0.4365], ["Al", 0.6169, 0.7382, 0.2904], ["O", 0.3034, 0.8656, 0.31], ["Al", 0.9241, 0.0613, 0.4064], ["O", 0.4116, 0.3945, 0.754], ["O", 0.4567, 0.6413, 0.7006], ["Al", 0.4103, 0.2372, 0.7581], ["O", 0.1991, 0.4662, 0.5262], ["Al", 0.8169, 0.1726, 0.478], ["O", 0.5259, 0.7602, 0.6108], ["O", 0.7837, 0.0192, 0.4487], ["Al", 0.4528, 0.5977, 0.6368], ["O", 0.5219, 0.8167, 0.2744], ["Ba", 0.3325, 0.9018, 0.6606], ["Al", 0.222, 0.7863, 0.7882], ["Al", 0.1759, 0.0217, 0.7855], ["O", 0.752, 0.3918, 0.8225], ["O", 0.83, 0.6714, 0.5864], ["O", 0.8788, 0.126, 0.7068], ["Al", 0.23, 0.1936, 0.4533], ["O", 0.7688, 0.4935, 0.2814], ["Ba", 0.8985, 0.743, 0.6782], ["O", 0.4703, 0.1826, 0.5236], ["O", 0.9819, 0.4613, 0.7732], ["O", 0.8771, 0.8442, 0.4475], ["O", 0.0288, 0.8598, 0.3024], ["O", 0.2438, 0.7205, 0.5725], ["H", 0.9334, 0.6196, 0.2086], ["H", 0.8531, 0.6992, 0.1968], ["H", 0.9278, 0.4252, 0.2011], ["H", 0.2303, 0.7502, 0.1964], ["H", 0.4379, 0.1647, 0.8409], ["H", 0.7491, 0.8354, 0.8626], ["H", 0.0183, 0.3205, 0.876], ["H", 0.4258, 0.7805, 0.912]]}, "definitions": "The barrier for holes is the channel's valence edge less the insulator's, and that for electrons is the insulator's conduction edge less the channel's. By our own rule, the glass's valence edge passes over one filled level for every 20 anions, which in oxides usually puts it 0.2 to 0.7 eV under the highest, and with nitrogen can put it further. Its conduction edge passes over up to as many empty levels that are spread over fewer than ten atoms.", "run_times": ["r²SCAN and HSE06 on the channel in our DFT code, 2 runs (3 to 12 atoms): 10 to 58 s each on 16 vCPUs (AMD EPYC).", "melt, quench and vibrations of the glass with PET-MAD, 6 runs (120 atoms): 1,122 to 2,583 s each on 4 vCPUs (AMD EPYC, Intel Xeon).", "r²SCAN relaxation of the glass in our DFT code, 6 runs (120 atoms): 113 to 193 s each on 16 vCPUs (AMD EPYC, Intel Xeon).", "levels of the glass in our DFT code, once with HSE06 and twice with dielectric-dependent PBE0, 6 runs (120 atoms): 149 to 321 s each on 16 vCPUs (AMD EPYC, Intel Xeon).", "melt and quench of the film with PET-MAD, 16 runs (154 atoms): 941 to 3,355 s each on 4 vCPUs (AMD EPYC, Intel Xeon).", "relaxation of the sheet on the film with PET-MAD and D3, 16 runs (190 atoms): 416 to 954 s each on 4 vCPUs (AMD EPYC, Intel Xeon).", "r²SCAN+rVV10 relaxation of the stack in our DFT code, 16 runs (190 atoms): 68 to 245 s each on 16 vCPUs (AMD EPYC, Intel Xeon)."]}